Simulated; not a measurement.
{"formula": "BaSrNiZn", "space_group": "R3m", "property": "relaxed structure and formation energy", "method": {"name": "r²SCAN+rVV10", "program": "dft", "known_error": "On layered crystals in our tests, it missed measured formation enthalpies by 0.08 eV per atom and volumes by 1.9% on average. Its competing phases and elements may have used one too. Put on one zero, their energies agreed within 0.13 meV per atom in nine of ten, but about one magnetic run in fifty ended in another state."}, "notes": ["A learned potential took the relaxation's first steps, and DFT finished it. No distortion of lower symmetry was looked for, except any that an order of spins or orbitals brings, so the crystal may be unstable against one.", "The hull is built from a list of measured and predicted phases of these elements, in the same method. Most of those were relaxed by a learned potential and then loosely by DFT, which in a few left the potential's cell as it was.", "In our tests the cohesive energies of 22 transition metals missed by 0.4 eV per atom on average, and a compound carries its elements' errors in proportion.", "The states at the Fermi level are averaged over about 0.1 eV.", "Our list of phases has no other structure of this formula, so none was compared."], "values": {"formation_energy_eV_per_atom": -0.104, "energy_above_hull_meV_per_atom": 35, "cohesive_energy_eV_per_atom": 2.79, "band_gap_eV": 0.0, "states_at_fermi_level_per_eV_per_atom": 0.54, "unenhanced_sommerfeld_coefficient_mJ_per_K2_per_mol_of_atoms": 1.28, "density_g_per_cm3": 4.43, "volume_Å3_per_atom": 32.67, "magnetic_order": "none", "dimensions_of_bonding": 2, "is_polar": true, "nearest_neighbours_Å": {"Ni–Zn": 2.48, "Sr–Zn": 3.18, "Ba–Ni": 3.27}, "neighbours": {"Ba": "3 Ni at 3.27 Å and 3 Zn at 3.30 Å", "Sr": "3 Zn at 3.18 Å and 3 Ni at 3.21 Å", "Ni": "3 Zn at 2.48 Å, 3 Sr at 3.21 Å and 3 Ba at 3.27 Å", "Zn": "3 Ni at 2.48 Å, 3 Sr at 3.18 Å and 3 Ba at 3.30 Å"}, "lowest_mixture_of_other_formulas": [{"formula": "SrNi3Zn2", "space_group": "P6/mmm", "share_of_atoms": 0.3, "formation_energy_eV_per_atom": -0.183, "structure_is_from": "OQMD"}, {"formula": "SrNi2Zn3", "space_group": "Cmcm", "share_of_atoms": 0.3, "formation_energy_eV_per_atom": -0.256, "structure_is_from": "OQMD"}, {"formula": "Ba13Sr2", "space_group": "P-1", "share_of_atoms": 0.281, "formation_energy_eV_per_atom": -0.021, "structure_is_from": "Alexandria"}, {"formula": "BaSr17", "space_group": "C2/m", "share_of_atoms": 0.119, "formation_energy_eV_per_atom": -0.011, "structure_is_by_analogy": true}], "energy_above_that_mixture_meV_per_atom": 35}, "structure": {"cell": {"a": 4.295, "c": 24.539}, "sites": [["Ba", "3a", 0, 0, 0], ["Sr", "3a", 0, 0, 0.17], ["Ni", "3a", 0, 0, 0.4205], ["Zn", "3a", 0, 0, 0.7554]], "relaxed_in": "r²SCAN+rVV10", "before_relaxation": {"source": "a calculated one from the Alexandria database", "space_group": "R3m", "cell": {"a": 4.364, "c": 24.548}, "sites": [["Ba", "3a", 0, 0, 0], ["Sr", "3a", 0, 0, 0.1713], ["Ni", "3a", 0, 0, 0.4221], ["Zn", "3a", 0, 0, 0.7565]]}}, "notes_on_the_results": {"notes": ["The strongest bonds, judged by their lengths, form layers, and the shortest contact between those is Ba–Sr at 4.71 Å.", "The formation energy is relative to bcc Ba, fcc Sr (ferromagnetic in r²SCAN+rVV10, unlike the real metal; the moments lower that metal by about 8 meV per Sr atom), ferromagnetic fcc Ni and hcp Zn.", "No lower state came from starting with parallel spins. The first, coarse run had moments, which died in the relaxation."]}, "run_times": {"relaxation_and_ground_state": ["The learned potential PET-OMat, first guess at the structure, which DFT may not use (4 atoms): 12 s on 4 vCPUs (AMD EPYC).", "r²SCAN+rVV10 single point, 4 runs (4 atoms): from 10 s (256 k-points, light settings) to 18 s (81 k-points, spin-polarised) on 4 vCPUs (AMD EPYC), summing to 58 s.", "r²SCAN+rVV10 relaxation, 3 runs (4 atoms): from 18 s (2,048 k-points, 4 steps) to 22 s (338 k-points, spin-polarised, 5 steps) on 16 vCPUs (AMD EPYC), summing to 61 s.", "r²SCAN+rVV10 single point with band energies (4 atoms, 392 k-points, bands at 180 k-points): 32 s on 4 vCPUs (Intel Xeon).", "Together these used 23 vCPU-minutes."]}}